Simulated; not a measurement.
{"formula": "ScTaRu2", "space_group": "Pmma", "property": "relaxed structure and formation energy", "method": {"name": "r²SCAN", "program": "dft", "known_error": "On alloys and other crystals with few anions or none in our tests, it missed measured formation enthalpies by 0.05 eV per atom and volumes by 1.5% on average. Its competing phases and elements may have used any of our builds. Put on one zero, their energies agreed within 0.13 meV per atom in nine of ten, but about one magnetic run in fifty ended in another state."}, "notes": ["A learned potential took the relaxation's first steps, and DFT finished it. No distortion of lower symmetry was looked for, except any that an order of spins or orbitals brings, so the crystal may be unstable against one.", "The values with spin–orbit coupling rest on a further run, with no atom moved. All the others leave it out.", "The hull is built from a list of measured and predicted phases of these elements, in the same method. Most of those were relaxed by a learned potential and then loosely by DFT, which in a few left the potential's cell as it was.", "In our tests the cohesive energies of 22 transition metals missed by 0.4 eV per atom on average, and a compound carries its elements' errors in proportion.", "The states at the Fermi level are averaged over about 0.1 eV.", "A label such as Ru1 counts that element's sites, in the structure's order.", "The formation energy is relative to hcp Sc (ferromagnetic in r²SCAN, unlike the real metal; the moments lower that metal by about 40 meV per Sc atom), bcc Ta and hcp Ru."], "values": {"formation_energy_eV_per_atom": -0.657, "energy_above_hull_meV_per_atom": 23, "cohesive_energy_eV_per_atom": 6.8, "band_gap_eV": 0.0, "states_at_fermi_level_per_eV_per_atom": 0.22, "unenhanced_sommerfeld_coefficient_mJ_per_K2_per_mol_of_atoms": 0.52, "density_g_per_cm3": 11.1, "volume_Å3_per_atom": 16.01, "magnetic_order": "none", "formation_energy_with_spin_orbit_eV_per_atom": -0.661, "band_gap_with_spin_orbit_eV": 0.0, "states_at_fermi_level_with_spin_orbit_per_eV_per_atom": 0.22, "dimensions_of_bonding": 3, "is_polar": false, "nearest_neighbours_Å": {"Ta–Ru": 2.63, "Sc–Ru": 2.76}, "neighbours": {"Sc": "8 Ru (4 at 2.76, 2 at 2.81 and 2 at 2.83 Å), 4 Sc (2 at 3.15 and 2 at 3.16 Å) and 2 Ta at 3.18 Å", "Ta": "8 Ru (2 at 2.63, 2 at 2.70 and 4 at 2.76 Å), 4 Ta (2 at 3.16 and 2 at 3.23 Å) and 2 Sc at 3.18 Å", "Ru1": "6 Ta (2 at 2.70 and 4 at 2.76 Å), 2 Sc at 2.83 Å and 6 Ru (2 at 3.07 and 4 at 3.16 Å)", "Ru2": "2 Ta at 2.63 Å, 6 Sc (4 at 2.76 and 2 at 2.81 Å) and 4 Ru at 3.16 Å"}, "lowest_mixture_of_other_formulas": [{"formula": "Sc2TaRu3", "space_group": "Cmmm", "share_of_atoms": 0.75, "formation_energy_eV_per_atom": -0.687, "structure_is_by_analogy": true}, {"formula": "TaRu", "space_group": "P2/m", "share_of_atoms": 0.25, "formation_energy_eV_per_atom": -0.429, "structure_is_from": "our own calculations"}], "energy_above_that_mixture_meV_per_atom": -35}, "structure": {"cell": {"a": 4.513, "b": 3.165, "c": 8.968}, "sites": [["Sc", "2e", 0.25, 0, 0.1223], ["Ta", "2e", 0.25, 0, 0.6286], ["Ru", "2f", 0.25, 0.5, 0.384], ["Ru", "2f", 0.25, 0.5, 0.8629]], "relaxed_in": "r²SCAN", "before_relaxation": {"source": "a calculated one from the Alexandria database", "space_group": "Pmma", "cell": {"a": 4.543, "b": 3.174, "c": 9.031}, "sites": [["Sc", "2e", 0.25, 0, 0.1224], ["Ta", "2e", 0.25, 0, 0.6285], ["Ru", "2f", 0.25, 0.5, 0.3836], ["Ru", "2f", 0.25, 0.5, 0.8634]]}}, "notes_on_the_results": {"notes": ["The crystal lies 23 meV per atom above another structure of this formula, one from the Materials Project in space group Fm-3m. That structure has a formation energy of −0.680 eV per atom and 15.9 Å³ per atom, and is listed with 4 atoms in its primitive cell. On its own mesh of k-points, that structure's gap is zero in r²SCAN.", "No lower state came from starting with parallel spins.", "Its electrons could fill whole bands, but these overlap the next by at least 1.34 eV."]}, "run_times": {"relaxation_and_ground_state": ["The learned potential PET-MAD, first guess at the structure, which DFT may not use (8 atoms): 14 s on 4 vCPUs (AMD EPYC).", "r²SCAN single point, 5 runs (8 atoms): from 13 s (252 k-points, light settings) to 31 s (704 k-points) on 4 vCPUs (Intel Xeon), summing to 1.7 min.", "r²SCAN relaxation (8 atoms, 288 k-points, 6 steps): 11 s on 16 vCPUs (Intel Xeon).", "r²SCAN single point with band energies (8 atoms, 324 k-points, bands at 296 k-points): 8 s on 16 vCPUs (AMD EPYC).", "r²SCAN single point with density of states (8 atoms, 180 k-points, 1,440-point k-mesh for the density of states): 16 s on 16 vCPUs (Intel Xeon).", "r²SCAN+SOC single point with density of states (8 atoms, 180 k-points, 1,440-point k-mesh for the density of states): 37 s on 16 vCPUs (Intel Xeon).", "Together these used 27 vCPU-minutes."]}}